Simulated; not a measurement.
{"formula": "Sc5ZrCu4", "space_group": "P4/mmm", "property": "electric field gradients and quadrupole couplings", "method": {"name": "r²SCAN", "program": "dft", "known_error": "In our tests on 74 crystals, none a known magnet or with a U, 83 quadrupole couplings lay typically 10% from the measured ones, but small ones can be far off, and in four salts with nearly degenerate d orbitals Fe's Mössbauer splittings were mostly 1.6 to 3 times too large."}, "notes": ["The gradients are those of the magnetic state, whose order, uneven filling of the orbitals or slight distortion can give a site a gradient or an asymmetry that the structure's symmetry forbids. An NQR line leaves out the hyperfine field of that order, which would split it."], "caution": "Some of these results are doubtful; see the notes after them.", "values": {"sites": null}, "structure": {"cell": {"a": 3.225, "c": 17.607}, "sites": [["Sc", "1a", 0, 0, 0], ["Sc", "2g", 0, 0, 0.1843], ["Sc", "2g", 0, 0, 0.3698], ["Zr", "1d", 0.5, 0.5, 0.5], ["Cu", "2h", 0.5, 0.5, 0.0915], ["Cu", "2h", 0.5, 0.5, 0.2767]], "relaxed_in": "r²SCAN", "starting_structure": "a calculated one from the Alexandria database"}, "ground_state": {"method": "r²SCAN", "program": "dft", "energy_above_hull_meV_per_atom": 20, "magnetic_order": "antiferromagnetic", "kind_of_order_is_decided_in_this_method": false}, "notes_on_the_results": {"notes": ["The gradients are for atoms at rest. Vzz is the tensor's principal value of largest size, in 10²¹ V/m², and η its asymmetry. C_Q is the size of eQVzz/h, for ⁶³Cu, which has spin 3/2 and Q = −220 mb (Stone, IAEA, INDC(NDS)-0833, 2021). A site's number counts its element's sites in the structure's order. None is given as a value, since a gradient at Cu didn't settle.", "The gradient at Cu1 didn't settle, since its Vzz of about −0.27 changes by 0.07 on a coarser mesh of k-points.", "At Cu2, Vzz = −0.46 along c and η = 0, so ⁶³Cu has C_Q = 2.47 MHz and its NQR line at 1.23 MHz.", "By Löwdin's projections, Cu2's d orbitals hold 9.69 electrons, and dxy + dx²−y² − (dxz + dyz)/2 − dz² is 0.00, with z along the axis of Vzz. These counts move charge from anions to cations, so they compare only between sites with like neighbours, and to about 0.03 electron. A positive imbalance makes Vzz more positive, but uneven p orbitals, which aren't counted, often outweigh it.", "Vzz at other sites: Sc1 +0.24, Sc2 −0.03, Sc3 −0.37, Zr +0.11. Vzz at Zr is unsure, since it changes much with the k-points.", "At another element's site that isn't called unsure, a coarser mesh of k-points may change the gradient by up to a quarter, or by 0.04 × 10²¹ V/m² where it is small.", "The remaining notes are on the crystal's structure and ground state.", "The magnetic order is undecided, since the lowest states are too close to rank with confidence. Only some starts reach its moments, and DFT often gives such a metal moments that the real one lacks, so this one's may not be real."]}, "run_times": {"this_property": ["r²SCAN single point with electric field gradients, 2 runs (20 atoms, spin-polarised): 48 s (256 k-points) and 78 s (512 k-points) on 16 vCPUs (AMD EPYC).", "r²SCAN single point (20 atoms, 256 k-points, spin-polarised): 58 s on 16 vCPUs (AMD EPYC).", "Together these used 49 vCPU-minutes."]}}